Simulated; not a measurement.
{"step": "SiH3SiHSiH3* → SiH3SiH* + SiH3*", "face": "NbSi₂(10-12)", "about": "Part of a network of reactions for the thermal atomic layer deposition of NbSi2 on itself. The slab was cut from the crystal at rev-vdW-DF2's lattice (a = 4.810, c = 6.607 Å), and is 7.6 Å thick, with its lowest 52% of atoms held and Si outermost. In rev-vdW-DF2 it had the lowest surface energy, by only 1 to 3%, of 24 endings of 6 low-index faces that aren't polar, each in its smallest cell, at chemical potentials midway between those of the film's equilibria with its two neighbouring solids. In rev-vdW-DF2's tests of this slab with Cl, CO and an adatom, a finer k-mesh than the energies' moved an energy of adsorption by up to 0.006 eV (0.5%), a wider cell (where the site was the same) by 0.01 eV (1.0%), and more held layers by 0.03 eV (2.5%), where the percentages are of those energies' mean size.", "method": "Plane-wave PAW DFT in our DFT code. rev-vdW-DF2 made the structures and vibrations, from starts that learned potentials proposed, and r²SCAN+rVV10, optB88-vdW and RPBE are single points on those structures. optB88-vdW is close kin to rev-vdW-DF2, so their agreement shows little, and RPBE has no dispersion, so it binds large fragments too weakly. A star marks what is adsorbed. Each fragment is alone in its cell on a clean face, where a film that grows is crowded and rough. Energies are electronic, with no zero-point energy unless they say so. The slab is Nb27Si60, with its lowest 45 atoms held, in a cell of 1.53 nm² by 25 Å, with a dipole correction. Its k-mesh is 2×2 shifted for structures and 3×3 shifted for energies, which are extrapolated from a Gaussian smearing of 0.2 eV. Each energy had a search for lower electronic states. rev-vdW-DF2's also tested for a magnet, and the other methods have spin only where it found one. Wavenumbers are with the slab held still, so by the reduced mass the stretch of a bond to one of its atoms is too low, by up to about half where that atom is much the lighter. Reactants and products are each at their lowest found, and apart, from runs that aren't among those timed here. Atoms count as bonded within 1.22 times the sum of their covalent radii plus 0.1 Å, and hollows of different stacking aren't told apart.", "search": "The learned potential PET-MAD began 18 scans and 40 guesses with the bonds half made, and refined the lowest, which it also tried at 24 other places. Another learned potential climbed from 32 copies of the lowest tops. DFT tried 2 of the lowest paths, and a lower one may exist. Moves between sites and conformers are taken to be faster than the step. One calculator jumped between all these structures, which is the likely cause of any warning on its trajectory's energy.", "known_errors": ["Against 15 barriers of small molecules on Ru, Rh, Ir and NiAl, derived from measurements (three are those of functionals that match molecular beams, one of them RPBE), the mean absolute error was 0.41 eV (46% of the mean size) in rev-vdW-DF2, 0.50 (55%) in r²SCAN+rVV10, 0.35 (39%) in optB88-vdW and 0.16 (18%) in RPBE. On average rev-vdW-DF2 put the 7 from the gas 0.56 eV (77%) too low, the 5 splittings on the surface 0.29 eV (31%) too low and the 3 recombinations 0.28 eV (22%) too high. In rev-vdW-DF2, 29 differences between them of over 0.2 eV (0.87 on average) were 58% off, and 86% had the right sign. So rev-vdW-DF2 missed our pass mark (0.2 eV and 25%, with differences under 50% off and 85% right in sign). RPBE met it. Trends between faces are barely tested. No measured case had a halogen, a precursor or a large ligand, or was on Mo or a silicide.", "A random 162 steps were searched again on PET-MAD alone, about three times as hard and from another seed. In rev-vdW-DF2 its top was over 0.1 eV lower (about 14% of a typical barrier) in 24, and that much higher in 11. Only 10 of the lower ones were converged saddles that lead to the products, and those were at most 0.5 eV lower.", "As a test of the program alone, VASP made r²SCAN+rVV10 single points on the same structures for 1099 steps of smaller fragments without spin. Its barriers differed from our DFT code's by a mean 0.004 eV (0.6% of their mean size), and by at most 0.03."], "outcome": "The top is a saddle that was converged on DFT's forces, with a negative curvature along its mode. DFT relaxations from its two sides gave the structures before and after it. Those could stop at 0.05 eV/Å, so either may be a shelf and no true minimum.", "top_above_the_reactants_eV": {"rev-vdW-DF2": 0.22, "r²SCAN+rVV10": 0.27, "optB88-vdW": 0.15, "RPBE": 0.22, "range": "0.12 eV, 56% of their mean size (0.12 eV without RPBE)"}, "reaction_energy_eV": {"rev-vdW-DF2": -0.6, "r²SCAN+rVV10": -0.68, "optB88-vdW": -0.57, "RPBE": -0.36, "range": "0.32 eV, 58% of their mean size (0.11 eV without RPBE)", "signs": "agree"}, "rates": {"about": "By transition-state theory, at kT/h over the highest in free energy of the top and the two sides, with no tunnelling, diffusion or count of equivalent paths. Where two fragments meet, a constant is per site, and is to be multiplied by both coverages. The adsorbate's atoms vibrate harmonically on a rigid slab, with imaginary modes and those under 50 cm⁻¹ raised to that, which understates the entropy of what is loosely bound.", "°C": [200, 300, 400], "forward": {"rev-vdW-DF2_zero_point_change_to_the_top_eV": 0.03, "rev-vdW-DF2_prefactor_over_the_top_at_300_°C_per_s": "6.8e+12", "log10_rate_constant_per_s": {"rev-vdW-DF2": [10.2, 10.7, 11.0], "r²SCAN+rVV10": [9.6, 10.2, 10.6], "optB88-vdW": [10.9, 11.3, 11.5], "RPBE": [10.1, 10.6, 11.0], "range": [1.3, 1.1, 0.9], "range_without_RPBE": [1.3, 1.1, 0.9]}}, "backward": {"rev-vdW-DF2_zero_point_change_to_the_top_eV": 0.0, "rev-vdW-DF2_prefactor_over_the_top_at_300_°C_per_s": "7.5e+13", "log10_rate_constant_per_s": {"rev-vdW-DF2": [5.1, 6.7, 7.8], "r²SCAN+rVV10": [3.7, 5.5, 6.8], "optB88-vdW": [6.2, 7.6, 8.5], "RPBE": [7.6, 8.7, 9.5], "range": [3.9, 3.2, 2.7], "range_without_RPBE": [2.5, 2.1, 1.7]}}}, "in_rev-vdW-DF2": {"apart": {"SiH3SiHSiH3*": "Si to 1 Nb and 2 Si; H to 1 Nb (×3); Si to 2 Nb and 2 Si", "SiH3*": "Si to 1 Nb and 1 Si; H to 1 Nb", "SiH3SiH*": "Si to 1 Nb and 2 Si; Si to 2 Nb and 2 Si; H to 1 Nb (×2)"}, "along_the_path": {"before": {"eV_against_the_top_on_the_structures_mesh": -0.02, "parting_Si5–Si7_Å": 2.58, "bonded": "Si to 2 Nb and 2 Si; H to 1 Nb (×2); Si to 1 Nb and 2 Si"}, "top": {"eV_against_the_top_on_the_structures_mesh": 0.0, "parting_Si5–Si7_Å": 2.77, "bonded": "Si to 2 Nb and 2 Si; H to 1 Nb (×2); Si to 1 Nb and 2 Si"}, "after": {"eV_against_the_top_on_the_structures_mesh": -0.41, "parting_Si5–Si7_Å": 3.86, "bonded": "Si to 2 Nb and 1 Si; H to 1 Nb (×2); Si to 1 Nb and 1 Si"}}, "at_the_top": {"bonds_to_the_slab_Å": {"Si5–Nb(s)": [2.62, 2.67], "Si5–Si(s)": [2.64, 2.91], "H6–Nb(s)": [1.95], "Si7–Si(s)": [2.47, 2.84], "Si7–Nb(s)": [2.8], "H9–Nb(s)": [1.98]}, "own_bonds_Å": {"Si1–H2": 1.49, "Si1–H3": 1.5, "Si1–H4": 1.49, "Si1–Si5": 2.35, "Si5–H6": 1.69, "Si5–Si7": 2.77, "Si7–H8": 1.51, "Si7–H9": 1.63, "Si7–H10": 1.5}, "bader_charge_e": -0.5, "bader_charges_e": {"Si1": 2.05, "Si5": 0.13, "Si7": 1.63}, "work_function_eV": {"clean": 4.98, "with_it": 4.72}, "d_band_centre_of_the_bonded_atoms_when_clean_eV": 0.62, "largest_move_of_a_slab_atom_Å": 0.16, "wavenumbers_cm-1": "54i 51 69 115 122 170 187 212 253 382 428 441 470 478 500 581 674 829 896 906 911 1160 1252 1272 1367 2054 2072 2137 2153 2160", "structure_Å": "Si1 0.00 0.00 3.15; H2 1.34 0.62 3.38; H3 -0.27 -1.02 4.21; H4 -1.06 1.05 3.19; Si5 -0.08 -0.95 1.00; H6 1.31 -1.88 1.22; Si7 -2.58 -2.05 1.45; H8 -3.48 -1.09 2.19; H9 -3.70 -3.03 0.79; H10 -2.02 -2.96 2.51; Nb(s) 0.08 0.52 -1.16; Nb(s) 1.45 -2.36 -0.66; Si(s) -2.24 -0.50 -0.45; Si(s) 2.44 0.12 0.01; Nb(s) -3.17 -3.03 -1.11; Si(s) -0.81 -3.63 -0.11"}}, "run_times": ["a search for a fragment's poses with the learned potential PET-MAD (97 atoms): 705 s on 16 vCPUs (AMD EPYC).", "a search for a step's saddles with the learned potential PET-MAD (97 atoms): 2,010 s on 16 vCPUs (AMD EPYC).", "rev-vdW-DF2 search for a saddle and its ends in our DFT code, with the learned potential PET-MAD choosing the steps (97 atoms): 657 s on 16 vCPUs (AMD EPYC).", "rev-vdW-DF2 relaxation of a slab in our DFT code (87 atoms): 33 s on 16 vCPUs (AMD EPYC).", "rev-vdW-DF2 single point on a slab in our DFT code, with a search for lower electronic states, 3 runs (87 to 97 atoms): 16 to 317 s each on 16 vCPUs (AMD EPYC).", "r²SCAN+rVV10 single point on a slab in our DFT code, with a search for lower electronic states, 2 runs (87 to 97 atoms): 89 to 238 s each on 16 vCPUs (AMD EPYC).", "optB88-vdW single point on a slab in our DFT code, with a search for lower electronic states, 2 runs (87 to 97 atoms): 48 to 61 s each on 16 vCPUs (AMD EPYC).", "RPBE single point on a slab in our DFT code, with a search for lower electronic states, 2 runs (87 to 97 atoms): 24 to 50 s each on 16 vCPUs (AMD EPYC).", "searches for saddles and their ends with a learned potential, and not DFT (97 atoms): 35 s on one shared H100.", "rev-vdW-DF2 force constants of an adsorbate by finite differences in our DFT code, 2 runs (97 atoms): 519 to 542 s each on 16 vCPUs (AMD EPYC, Intel Xeon)."]}